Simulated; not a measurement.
{"formula": "Si", "crystal": "Si", "space_group": "Fd-3m", "property": "how much a point defect lowers the lattice thermal conductivity", "of": {"defect": "F on Si's site", "site": "8a (0.125, 0.125, 0.125)", "charge": 0, "unpaired_electrons": 1, "guest's_distance_from_that_site_in_r²SCAN_Å": 1.04, "masses_amu": {"F": 19.0, "Si": 28.1}, "1e20_per_cm3_as_percent_of_the_atoms": 0.2}, "series": ["Defects on Si's site in Si, at a charge of 0, as scatterers of heat", "F on Si's site in Si, at each charge, as a scatterer of heat", "F on Si's site in different crystals, at a charge of 0, as a scatterer of heat"], "method": {"programs": "VASP 6.6.1 for the forces, phono3py 4.13 for three-phonon scattering and the Boltzmann equation, FourPhonon 1.3 for four-phonon scattering, and our own scripts for the sum over the three lowest branches, isotope scattering (by Tamura's formula), relaxations, force constants and T-matrix", "steps": ["The defect's spin and starting structure were taken from a separate search of ours in VASP, among several structures. By that search's energies in r²SCAN, set against HSE06's band edges, this is its stable charge for Fermi levels from 0.48 to 1.01 eV above the valence-band top, in a gap of 1.14 eV.", "It was relaxed in r²SCAN in supercells of 64 and 216 sites, and from r²SCAN's structure in HSE06 and in PBEsol in 64, each at that method's own lattice constants, with its spin held. Its distances and stretching constants are given for the large supercell in r²SCAN, and for the small one in the other two. ", "In each of those, force constants were calculated for the guest and its first neighbours, and for any far-moved or spin-bearing atoms and their neighbours, by moves of ±0.02 Å, with symmetry used for equivalent atoms. In r²SCAN's small supercell that was done for the nearest 17 atoms, out to about the second neighbours, and every method takes the outer ones' part from there. HSE06 and PBEsol take the change from the small supercell to the large one from r²SCAN. Further out, to about 11 Å, the change in the force constants comes from the defect's strain and the pure crystal's third-order constants.", "Each phonon's rate of scattering is the T-matrix's, which holds to all orders for one defect in an endless crystal (after Mingo and others, 2010). It's averaged over the defect's orientations, multiplied by the concentration, and added to the phonon's other rates. A rate that is given for a frequency is a weighted mean over the phonons within about 12% of it, each scaled to it as the fourth power (or within about 20% and as the square, for the pure crystal's). So near a sharp resonance it can be far from the rate at that very frequency. Mass and bonds interfere, so their separate parts don't add up to the whole. A resonance here is a frequency at which one scattering channel's phase shift rises through an odd multiple of π/2, where that channel scatters as strongly as it can. It may be sharp or very broad, and is counted only if the shift goes on by at least 0.1π before it falls back. The shifts are found with the crystal's spectrum smoothed over about 0.2% of its highest frequency, so a resonance that needs a sharper feature of that spectrum, such as a flat band's edge, isn't counted. In 200 tests on coarser grids of frequencies and wavevectors, 96% gave the same result within 3%. In the others the lowest resonance moved by up to 60%, or was found on only one grid.", "The pure crystal was relaxed in each method, at 0 K and with no thermal expansion. HSE06's was relaxed in r²SCAN with the hybrid's change in the forces and stress added, as found in a supercell of 64 atoms.", "Its harmonic force constants come from moving each atom by ±0.02 Å, in r²SCAN in a supercell of 216 atoms. HSE06's and PBEsol's are those, plus the method's own difference from r²SCAN in 64 atoms. Each supercell has one k-point, away from Γ, and a cutoff of 420 eV.", "Its third- and fourth-order constants were fitted to the forces in small, randomly shaken supercells, in r²SCAN and in PBEsol. HSE06 has no fit of its own. It takes r²SCAN's, with the third order multiplied by 1.02, the ratio of the two methods' cubic forces in one shaken supercell.", "The conductivity is the lattice's alone, with three-phonon, four-phonon and natural isotope scattering, and is a mean over directions unless one is named. Relaxation times were summed over a mesh of 29,791 wavevectors, except in the three lowest branches, which our own script summed over 6,000 distinct ones that crowd towards Γ. There the three- and four-phonon rates are interpolated, with the three-phonon ones near Γ calculated on meshes two and four times as fine. For longer waves than were calculated, both are taken to fall as the square of the frequency. What the full solution of the Boltzmann equation adds to the relaxation times' result was taken from a mesh of 9,261 wavevectors, and the tunnelling between branches was added."], "known_error": "This method missed our pass mark against measurements at 300 K. For 11 impurities that give few free carriers, r²SCAN's added thermal resistivity is typically off by a factor of 1.6, either way, where the mark was 1.5. The worst three are off by 2.5 to 3, and the conductivity itself typically by 22%. Of 21 pairs of their samples that differ clearly, 15 are in the right order. A twelfth impurity gave no result. The change in the force constants is cut off beyond the nearest atoms, in every method alike. Against r²SCAN's own forces for a frozen sound wave, on ten dopants, that put the bonds' part of the scattering off by about 10% in the middle of the acoustic band, and by a typical factor of 1.5 (2.7 at worst) at the lowest frequencies tested, either way. Against published calculations of 12 defects, r²SCAN's added resistivity is within 40% for nine. For three shallow dopants it's about two to four times smaller than theirs, which we haven't explained."}, "results": {"r²SCAN": {"mean_conductivity_at_300_K_W_per_m_K": {"pure": 159, "1e17 per cm³": 157, "1e18 per cm³": 146, "1e19 per cm³": 106, "1e20 per cm³": 44.4, "1e21 per cm³": 12.5}, "defects_per_cm3_that_lower_it_by": {"a tenth": 1.4e+18, "half": 2.6e+19}, "with_1e20_defects_per_cm3": {"fall_at_300_K_percent": 72, "added_thermal_resistivity_at_300_K_m_K_per_kW": 16, "conductivity_at_300_K_with_part_of_the_scattering_W_per_m_K": {"the change of mass alone": 151, "the change of the bonds alone": 44.6}, "other_conductivities_W_per_m_K": {"at 200 K": {"pure": 285, "with_defects": 58.2}, "at 400 K": {"pure": 110, "with_defects": 37.3}, "at 600 K": {"pure": 67.1, "with_defects": 28.6}, "with boundaries that limit free paths to 20 nm, at 300 K": {"pure": 17.9, "with_defects": 11.6}, "with boundaries that limit free paths to 100 nm, at 300 K": {"pure": 46.2, "with_defects": 18.9}, "with boundaries that limit free paths to 1000 nm, at 300 K": {"pure": 95.0, "with_defects": 25.2}}, "below_which_half_of_the_heat_is_carried_by_relaxation_times_at_300_K": {"frequency_THz": {"pure": 3.1}, "free_path_nm": {"pure": 370}}, "mean_scattering_rates_of_phonons_at_300_K_per_ns": {"1 THz": {"by_the_defects": 1.0, "by_their_mass_alone": 0.0027, "by_their_bonds_alone": 1.1, "in_the_pure_crystal": 0.95}, "1.5 THz": {"by_the_defects": 12, "by_their_mass_alone": 0.014, "by_their_bonds_alone": 14, "in_the_pure_crystal": 2.5}, "2 THz": {"by_the_defects": 290, "by_their_mass_alone": 0.049, "by_their_bonds_alone": 460, "in_the_pure_crystal": 5.5}, "3 THz": {"by_the_defects": 150, "by_their_mass_alone": 0.35, "by_their_bonds_alone": 110, "in_the_pure_crystal": 14}, "4 THz": {"by_the_defects": 150, "by_their_mass_alone": 2.2, "by_their_bonds_alone": 150, "in_the_pure_crystal": 41}, "6 THz": {"by_the_defects": 180, "by_their_mass_alone": 6.8, "by_their_bonds_alone": 170, "in_the_pure_crystal": 53}}}, "lowest_resonance": {"frequency_THz": 2.1}, "the_guest's_neighbours": [{"to": "1 Si", "distance_Å": 1.64, "stretching_constant_eV_per_Å2": 21.7}, {"to": "2 Si", "distance_Å": 2.83, "stretching_constant_eV_per_Å2": 0.4}, {"to": "1 Si", "distance_Å": 2.84, "stretching_constant_eV_per_Å2": 0.5}, {"to": "2 Si", "distance_Å": 3.11, "stretching_constant_eV_per_Å2": 1.2}], "Si's_neighbours_in_the_pure_crystal": [{"to": "4 Si", "distance_Å": 2.36, "stretching_constant_eV_per_Å2": 7.8}], "principal_stiffnesses_against_moving_that_atom_alone_eV_per_Å2": {"F": [1.2, 1.7, 24.8], "Si in the pure crystal": [13.8, 13.8, 13.8]}}, "HSE06": {"mean_conductivity_at_300_K_W_per_m_K": {"pure": 167, "1e17 per cm³": 165, "1e18 per cm³": 153, "1e19 per cm³": 110, "1e20 per cm³": 45.9, "1e21 per cm³": 13.0}, "defects_per_cm3_that_lower_it_by": {"a tenth": 1.3e+18, "half": 2.5e+19}, "with_1e20_defects_per_cm3": {"fall_at_300_K_percent": 73, "added_thermal_resistivity_at_300_K_m_K_per_kW": 16, "conductivity_at_300_K_with_part_of_the_scattering_W_per_m_K": {"the change of mass alone": 160, "the change of the bonds alone": 46.1}, "other_conductivities_W_per_m_K": {"at 200 K": {"pure": 302, "with_defects": 60.7}, "at 400 K": {"pure": 116, "with_defects": 38.5}, "at 600 K": {"pure": 70.9, "with_defects": 29.7}, "with boundaries that limit free paths to 20 nm, at 300 K": {"pure": 18.1, "with_defects": 11.4}, "with boundaries that limit free paths to 100 nm, at 300 K": {"pure": 46.6, "with_defects": 18.5}, "with boundaries that limit free paths to 1000 nm, at 300 K": {"pure": 97.0, "with_defects": 24.8}}, "below_which_half_of_the_heat_is_carried_by_relaxation_times_at_300_K": {"frequency_THz": {"pure": 3.0}, "free_path_nm": {"pure": 440}}, "mean_scattering_rates_of_phonons_at_300_K_per_ns": {"1 THz": {"by_the_defects": 0.93, "by_their_mass_alone": 0.0027, "by_their_bonds_alone": 0.96, "in_the_pure_crystal": 0.88}, "1.5 THz": {"by_the_defects": 10, "by_their_mass_alone": 0.014, "by_their_bonds_alone": 12, "in_the_pure_crystal": 2.3}, "2 THz": {"by_the_defects": 270, "by_their_mass_alone": 0.048, "by_their_bonds_alone": 460, "in_the_pure_crystal": 5.0}, "3 THz": {"by_the_defects": 140, "by_their_mass_alone": 0.34, "by_their_bonds_alone": 94, "in_the_pure_crystal": 13}, "4 THz": {"by_the_defects": 160, "by_their_mass_alone": 2.2, "by_their_bonds_alone": 150, "in_the_pure_crystal": 39}, "6 THz": {"by_the_defects": 190, "by_their_mass_alone": 6.7, "by_their_bonds_alone": 170, "in_the_pure_crystal": 56}}}, "lowest_resonance": {"frequency_THz": 2.1}, "the_guest's_neighbours": [{"to": "1 Si", "distance_Å": 1.64}, {"to": "2 Si", "distance_Å": 2.79}, {"to": "1 Si", "distance_Å": 2.88}, {"to": "2 Si", "distance_Å": 3.12}], "Si's_neighbours_in_the_pure_crystal": [{"to": "4 Si", "distance_Å": 2.35, "stretching_constant_eV_per_Å2": 8.1}], "principal_stiffnesses_against_moving_that_atom_alone_eV_per_Å2": {"F": [1.2, 1.8, 25.6], "Si in the pure crystal": [14.3, 14.3, 14.3]}}, "PBEsol": {"mean_conductivity_at_300_K_W_per_m_K": {"pure": 127, "1e17 per cm³": 125, "1e18 per cm³": 114, "1e19 per cm³": 79.6, "1e20 per cm³": 33.9, "1e21 per cm³": 9.55}, "defects_per_cm3_that_lower_it_by": {"a tenth": 9e+17, "half": 2.2e+19}, "with_1e20_defects_per_cm3": {"fall_at_300_K_percent": 73, "added_thermal_resistivity_at_300_K_m_K_per_kW": 22, "conductivity_at_300_K_with_part_of_the_scattering_W_per_m_K": {"the change of mass alone": 123, "the change of the bonds alone": 34.0}, "other_conductivities_W_per_m_K": {"at 200 K": {"pure": 231, "with_defects": 44.2}, "at 400 K": {"pure": 87.3, "with_defects": 28.3}, "at 600 K": {"pure": 52.9, "with_defects": 21.7}, "with boundaries that limit free paths to 20 nm, at 300 K": {"pure": 15.3, "with_defects": 9.8}, "with boundaries that limit free paths to 100 nm, at 300 K": {"pure": 36.2, "with_defects": 15.1}, "with boundaries that limit free paths to 1000 nm, at 300 K": {"pure": 73.1, "with_defects": 19.6}}, "below_which_half_of_the_heat_is_carried_by_relaxation_times_at_300_K": {"frequency_THz": {"pure": 2.6}, "free_path_nm": {"pure": 540}}, "mean_scattering_rates_of_phonons_at_300_K_per_ns": {"1 THz": {"by_the_defects": 2.2, "by_their_mass_alone": 0.0033, "by_their_bonds_alone": 2.3, "in_the_pure_crystal": 1.1}, "1.5 THz": {"by_the_defects": 79, "by_their_mass_alone": 0.018, "by_their_bonds_alone": 110, "in_the_pure_crystal": 2.8}, "2 THz": {"by_the_defects": 270, "by_their_mass_alone": 0.063, "by_their_bonds_alone": 130, "in_the_pure_crystal": 6.3}, "3 THz": {"by_the_defects": 160, "by_their_mass_alone": 0.69, "by_their_bonds_alone": 160, "in_the_pure_crystal": 21}, "4 THz": {"by_the_defects": 140, "by_their_mass_alone": 3.9, "by_their_bonds_alone": 130, "in_the_pure_crystal": 66}, "6 THz": {"by_the_defects": 160, "by_their_mass_alone": 8.4, "by_their_bonds_alone": 140, "in_the_pure_crystal": 84}}}, "lowest_resonance": {"frequency_THz": 1.7}, "the_guest's_neighbours": [{"to": "1 Si", "distance_Å": 1.66}, {"to": "2 Si", "distance_Å": 2.74}, {"to": "1 Si", "distance_Å": 2.84}], "Si's_neighbours_in_the_pure_crystal": [{"to": "4 Si", "distance_Å": 2.35, "stretching_constant_eV_per_Å2": 7.7}], "principal_stiffnesses_against_moving_that_atom_alone_eV_per_Å2": {"F": [1.0, 1.5, 21.6], "Si in the pure crystal": [13.1, 13.1, 13.1]}}}, "agreement": "At 300 K, 1e20 of these defects per cm³ lower the mean conductivity by 72% in r²SCAN, 73% in HSE06 and 73% in PBEsol. So the methods roughly agree on the added resistivity, whose largest value is 1.37 times the smallest. Beside that of the Si that it replaces, the guest's mean stiffness is 33% lower in r²SCAN, 33% lower in HSE06 and 39% lower in PBEsol. In every method the change of the bonds alone scatters more than that of mass. The lowest resonance is at 2.1 THz in r²SCAN, 2.1 THz in HSE06 and 1.7 THz in PBEsol.", "structure": {"host": {"cell_in_Å": {"r²SCAN": {"a": 5.44}, "HSE06": {"a": 5.432}, "PBEsol": {"a": 5.436}}, "sites_in_r²SCAN": [["Si", "8a", 0.125, 0.125, 0.125]], "origin_choice": 2, "starting_structure": "a measured one from the Crystallography Open Database"}, "the_guest's_place_in_r²SCAN_as_fractions_of_the_cell": [0.215, 0.035, 0.269], "nearby_atoms_in_r²SCAN_in_Å_from_the_guest_with_x_along_a_and_y_in_the_plane_of_a_and_b": [["F", 0.0, 0.0, 0.0], ["Si", 1.02, -1.02, 0.79], ["Si", 0.61, 1.65, -2.22], ["Si", -1.65, -0.61, -2.22], ["Si", -1.96, 1.96, 0.64], ["Si", -0.47, -2.31, 2.03], ["Si", 2.31, 0.47, 2.03], ["Si", 2.25, -2.25, -0.77], ["Si", -3.04, -2.06, -0.81], ["Si", 2.06, 3.04, -0.82], ["Si", -3.21, 0.5, 1.95], ["Si", -0.5, 3.21, 1.95], ["Si", 0.87, 1.84, 3.3], ["Si", -1.84, -0.87, 3.3], ["Si", 3.55, 1.82, 0.56], ["Si", -1.82, -3.55, 0.56], ["Si", -0.47, -2.18, -3.51], ["Si", 2.19, 0.47, -3.51]]}, "notes": {"on all the methods": ["These values are for this defect alone, spread at random, with no clusters or precipitates. The higher concentrations may be far more than the crystal can dissolve.", "Scattering by the defect's spin, or by its hopping between equivalent distortions, is left out.", "In r²SCAN the guest has moved 1.0 Å off the site of the Si that it replaces, so it isn't a plain substitution, and is more like an interstitial beside a vacancy.", "Spin–orbit coupling is left out.", "In r²SCAN, the added resistivity at 1e20 per cm³ changes by 2.9% without the finest mesh of wavevectors, by relaxation times, and by 3.2% if the second neighbours' own force constants come from the strain alone.", "The pure crystal's own force constants and scattering rates were calculated once beforehand, in 83 core-hours, which the runs below leave out."], "on r²SCAN": ["The guest is held so loosely that it would move by 0.22 Å (root mean square) along its softest direction at 300 K, against 0.07 Å in the pure crystal. Harmonic force constants describe that poorly, so these values are rough."], "on HSE06": ["The guest is held so loosely that it would move by 0.22 Å (root mean square) along its softest direction at 300 K, against 0.07 Å in the pure crystal. Harmonic force constants describe that poorly, so these values are rough."], "on PBEsol": ["The guest is held so loosely that it would move by 0.25 Å (root mean square) along its softest direction at 300 K, against 0.08 Å in the pure crystal. Harmonic force constants describe that poorly, so these values are rough."]}, "run_times": ["r²SCAN relaxation in VASP, 3 runs (64 to 216 atoms): 1,413 to 3,648 s each on 32 vCPUs (AMD EPYC, Intel Xeon).", "r²SCAN relaxation in VASP, 2 runs (64 atoms): 144 to 630 s each on 16 vCPUs (AMD EPYC, Intel Xeon).", "r²SCAN force constants in VASP, 2 runs (64 atoms): 920 to 1,618 s each on 16 vCPUs (AMD EPYC, Intel Xeon).", "the change in the force constants, and the supercell's stability, 4 runs: 1 to 2 s each on 4 vCPUs (AMD EPYC, Intel Xeon).", "r²SCAN force constants in VASP, 6 runs (216 atoms): 2,252 to 5,774 s each on 32 vCPUs (AMD EPYC, Intel Xeon).", "the T-matrix, and the Boltzmann equation in phono3py, 3 runs: 301 to 336 s each on 16 vCPUs (AMD EPYC, Intel Xeon).", "the scattering's phase shifts, for any resonances, 3 runs: 87 to 92 s each on 16 vCPUs (AMD EPYC, Intel Xeon).", "HSE06 relaxation in VASP (64 atoms): 836 s on 16 vCPUs (AMD EPYC).", "HSE06 single point, with the orbitals' phases, in VASP (64 atoms): 323 s on 16 vCPUs (Intel Xeon).", "HSE06 force constants in VASP, 6 runs (64 atoms): 799 to 1,484 s each on 16 vCPUs (AMD EPYC, Intel Xeon).", "PBEsol relaxation in VASP (64 atoms): 309 s on 16 vCPUs (AMD EPYC).", "PBEsol force constants in VASP (64 atoms): 576 s on 16 vCPUs (Intel Xeon)."]}